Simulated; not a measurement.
{"material": "Nb(110) on CuAlO₂(01−12) (delafossite structure)", "family": "metal films on ceramics with which they would react", "design": {"metal": "Nb(110)", "substrate": "CuAlO2(01-12)"}, "interface": "Nb(110) on CuAlO₂(01−12) (delafossite structure)", "metal_structure": "bcc", "model": "A clean film on a clean face, at 0 K. It is strained to a common cell with at least six of its atoms to a layer, and never to a smaller one or a multiple of that, even where the two lattices match, so it usually meets the face at many different sites. The work of adhesion is the work to part them, or twice the metal's surface energy if that is less. The contact angle follows from it by the Young–Dupré equation.", "method": "r²SCAN+rVV10 with PAW at 450 eV, in the DFT code. The learned potential PET-MAD searched for the face's reconstruction and the film's placing, and DFT relaxed the lowest that it found, with the ceramic's lower half held and the film's outer layers rigid. There is no dipole correction. Each material's crystal and surface energy, and an insulator's band edges, were calculated once beforehand, and aren't among this design's timed runs.", "check_against_measurements": {"summary": "This method failed its check. On 45 pairs that would react, changes in the work of adhesion were 1.3 J/m² from those of liquid drops, mostly read at second hand, where 0.45 was allowed and predicting none gives 0.94. Under half of the large changes had the right sign. The drops' works were divided by 0.78, for temperature. A real drop lies on the products of its reaction, while this film lies on the unreacted crystal. The angle was not scored, and the height and any barrier are unchecked.", "properties": {}}, "caution": "Some of these results are doubtful; see the notes after them.", "work_of_adhesion_J_per_m2": 2.11, "work_to_part_J_per_m2": 2.11, "work_to_part_before_sides_relax_J_per_m2": 4.55, "work_to_part_by_PET_MAD_J_per_m2": 1.7, "given_back_as_sides_relax_J_per_m2": {"film": 0.18, "ceramic": 2.25}, "contact_angle_degrees": 98, "metal_surface_energy_J_per_m2": 2.48, "ceramic_surface_energy_mean_of_both_faces_J_per_m2": 1.3, "first_layer_above_highest_ceramic_atom_angstrom": 1.85, "first_layer_to_nearest_ceramic_atom": {"Nb–O": {"least_angstrom": 2.11, "mean_angstrom": 2.78, "film_atoms": 9, "film_atoms_near_the_least": 5, "near_means_within_angstrom": 0.35}, "Nb–Al": {"least_angstrom": 3.12, "mean_angstrom": 3.47, "film_atoms": 9, "film_atoms_near_the_least": 4, "near_means_within_angstrom": 0.35}, "Nb–Cu": {"least_angstrom": 2.55, "mean_angstrom": 2.75, "film_atoms": 9, "film_atoms_near_the_least": 7, "near_means_within_angstrom": 0.35}}, "in_the_top_angstrom_of_a_cell_of_the_bare_face": "2 O, 1 Cu and 1 Al", "area_angstrom2": 66.6, "film_principal_strains": [0.0159, -0.0513], "angle_as_laid_between_film_shortest_in_plane_bond_and_face_shortest_repeat_degrees": 46.0, "k_mesh": [3, 3, 1], "electron_barrier_with_HSE06_edges_eV": 1.93, "ceramic_HSE06_gap_on_its_mesh_eV": 3.52, "barrier_range_over_the_middle_atoms_eV": 0.52, "barrier_definition": "The bulk's HSE06 conduction edge, lined up on the electrostatic potential at the slab's middle atoms, less the slab's r²SCAN+rVV10 Fermi level. The range is the span of those atoms' line-ups. That span is between single sites of a thin, relaxed slab, and isn't the mean's error. In 173 test designs the innermost atoms alone moved the mean by at most about 0.25 eV.", "bulk_HSE06_and_r2SCAN_edges_seconds_on_16_CPUs": 15, "crystals": ["CuAlO₂ is indexed in R-3m, with a = 2.836 Å, c = 16.919 Å, as DFT relaxed it. It started from the Materials Project's entry mp-3748, which PET-MAD relaxed first."], "structure_relaxed_by_PET_MAD": {"cell_angstrom": [[5.671, 5.872, 0.0], [-5.671, 5.872, 0.0], [0.0, 0.0, 28.765]], "elements": ["O", "O", "O", "O", "Al", "Al", "Al", "Al", "Cu", "Cu", "Cu", "Cu", "O", "O", "O", "O", "O", "O", "O", "O", "Al", "Al", "Al", "Al", "Cu", "Cu", "Cu", "Cu", "O", "O", "O", "O", "O", "O", "O", "O", "Cu", "Cu", "Cu", "Cu", "Al", "Al", "Al", "Al", "O", "O", "O", "O", "O", "O", "O", "O", "Al", "Al", "Al", "Al", "Cu", "Cu", "Cu", "Cu", "O", "O", "O", "O", "Nb", "Nb", "Nb", "Nb", "Nb", "Nb", "Nb", "Nb", "Nb", "Nb", "Nb", "Nb", "Nb", "Nb", "Nb", "Nb", "Nb", "Nb", "Nb", "Nb", "Nb", "Nb", "Nb", "Nb", "Nb", "Nb", "Nb", "Nb", "Nb", "Nb", "Nb", "Nb", "Nb", "Nb", "Nb", "Nb"], "positions_angstrom": [[2.835, 3.139, 5.5], [-0.001, 3.139, 5.5], [-0.001, 9.011, 5.5], [-2.836, 3.139, 5.5], [-1.418, 9.975, 6.074], [1.417, 4.103, 6.074], [1.417, 9.975, 6.074], [-1.418, 4.103, 6.074], [-2.836, 7.232, 6.016], [-0.0, 1.36, 6.016], [-0.0, 7.232, 6.016], [2.835, 7.232, 6.016], [2.835, 5.404, 6.424], [-0.0, 5.404, 6.424], [-0.0, 11.276, 6.424], [-2.836, 5.404, 6.424], [-1.418, 9.716, 7.895], [1.418, 3.844, 7.895], [1.418, 9.716, 7.895], [-1.418, 3.844, 7.895], [2.835, 5.018, 8.34], [-0.0, 5.018, 8.34], [-0.0, 10.89, 8.34], [-2.836, 5.018, 8.34], [-1.418, 7.926, 8.383], [1.418, 2.053, 8.383], [1.418, 7.926, 8.383], [-1.418, 2.053, 8.383], [-1.418, 6.143, 8.871], [-4.253, 6.143, 8.871], [1.418, 6.143, 8.871], [4.253, 6.143, 8.871], [2.841, 4.538, 10.199], [-0.001, 4.543, 10.194], [0.002, 10.399, 10.212], [-2.843, 4.532, 10.205], [-2.808, 8.613, 10.667], [-0.003, 2.752, 10.64], [0.004, 8.599, 10.735], [2.81, 8.61, 10.699], [4.254, 5.661, 10.724], [1.416, 5.645, 10.74], [-4.253, 5.663, 10.716], [-1.417, 5.641, 10.737], [-2.798, 6.852, 11.265], [0.0, 1.003, 11.223], [-0.008, 6.821, 11.35], [2.804, 6.845, 11.292], [4.278, 5.238, 12.535], [1.432, 5.093, 12.544], [-4.268, 5.266, 12.544], [-1.45, 5.111, 12.559], [-2.821, 6.349, 13.057], [0.028, 0.608, 13.036], [-0.015, 6.165, 13.127], [2.818, 6.303, 13.089], [-1.134, 10.158, 14.184], [1.59, 3.865, 14.13], [1.422, 9.889, 14.061], [-1.636, 3.676, 14.117], [-1.427, 6.972, 14.163], [1.494, 1.59, 13.719], [1.365, 7.039, 14.024], [-1.44, 1.467, 13.802], [5.619, 9.654, 16.287], [4.349, 7.066, 15.887], [8.746, 10.192, 16.29], [3.707, 11.549, 16.009], [2.437, 8.956, 16.233], [6.949, 12.212, 16.014], [7.384, 7.595, 15.799], [0.479, 10.885, 16.239], [4.946, 14.057, 15.895], [7.163, 9.896, 18.535], [5.913, 7.291, 18.487], [4.648, 4.68, 18.528], [5.245, 11.889, 18.474], [4.0, 9.242, 18.522], [2.751, 6.645, 18.519], [3.39, 13.784, 18.432], [2.124, 11.231, 18.506], [0.841, 8.566, 18.512], [5.581, 9.574, 20.934], [4.32, 6.964, 20.934], [8.731, 10.226, 20.934], [3.69, 11.531, 20.934], [2.43, 8.921, 20.934], [6.841, 12.184, 20.934], [7.471, 7.616, 20.934], [0.54, 10.879, 20.934], [4.95, 14.141, 20.934], [7.156, 9.9, 23.265], [5.896, 7.29, 23.265], [4.636, 4.68, 23.265], [5.266, 11.858, 23.265], [4.005, 9.248, 23.265], [2.745, 6.638, 23.265], [3.375, 13.815, 23.265], [2.115, 11.205, 23.265], [0.855, 8.595, 23.265]]}, "structure_relaxed_by_DFT": {"cell_angstrom": [[5.671, 5.872, 0.0], [-5.671, 5.872, 0.0], [0.0, 0.0, 28.765]], "elements": ["O", "O", "O", "O", "Al", "Al", "Al", "Al", "Cu", "Cu", "Cu", "Cu", "O", "O", "O", "O", "O", "O", "O", "O", "Al", "Al", "Al", "Al", "Cu", "Cu", "Cu", "Cu", "O", "O", "O", "O", "O", "O", "O", "O", "Cu", "Cu", "Cu", "Cu", "Al", "Al", "Al", "Al", "O", "O", "O", "O", "O", "O", "O", "O", "Al", "Al", "Al", "Al", "Cu", "Cu", "Cu", "Cu", "O", "O", "O", "O", "Nb", "Nb", "Nb", "Nb", "Nb", "Nb", "Nb", "Nb", "Nb", "Nb", "Nb", "Nb", "Nb", "Nb", "Nb", "Nb", "Nb", "Nb", "Nb", "Nb", "Nb", "Nb", "Nb", "Nb", "Nb", "Nb", "Nb", "Nb", "Nb", "Nb", "Nb", "Nb", "Nb", "Nb", "Nb", "Nb"], "positions_angstrom": [[2.835, 3.139, 5.5], [-0.001, 3.139, 5.5], [-0.001, 9.011, 5.5], [-2.836, 3.139, 5.5], [-1.418, 9.975, 6.074], [1.417, 4.103, 6.074], [1.417, 9.975, 6.074], [-1.418, 4.103, 6.074], [-2.836, 7.232, 6.016], [-0.0, 1.36, 6.016], [-0.0, 7.232, 6.016], [2.835, 7.232, 6.016], [2.835, 5.404, 6.424], [-0.0, 5.404, 6.424], [-0.0, 11.276, 6.424], [-2.836, 5.404, 6.424], [-1.418, 9.716, 7.895], [1.418, 3.844, 7.895], [1.418, 9.716, 7.895], [-1.418, 3.844, 7.895], [2.835, 5.018, 8.34], [-0.0, 5.018, 8.34], [-0.0, 10.89, 8.34], [-2.836, 5.018, 8.34], [-1.418, 7.926, 8.383], [1.418, 2.053, 8.383], [1.418, 7.926, 8.383], [-1.418, 2.053, 8.383], [-1.418, 6.143, 8.871], [-4.253, 6.143, 8.871], [1.418, 6.143, 8.871], [4.253, 6.143, 8.871], [2.839, 4.535, 10.189], [0.0, 4.544, 10.183], [0.001, 10.396, 10.2], [-2.841, 4.531, 10.193], [-2.808, 8.61, 10.648], [-0.0, 2.752, 10.606], [0.001, 8.593, 10.719], [2.806, 8.606, 10.67], [4.25, 5.661, 10.715], [1.415, 5.645, 10.74], [-4.253, 5.664, 10.705], [-1.413, 5.642, 10.736], [-2.795, 6.856, 11.25], [0.001, 1.011, 11.19], [-0.006, 6.825, 11.348], [2.799, 6.851, 11.271], [4.274, 5.252, 12.513], [1.436, 5.095, 12.534], [-4.275, 5.274, 12.518], [-1.446, 5.114, 12.536], [-2.825, 6.338, 13.035], [0.024, 0.617, 12.992], [-0.008, 6.157, 13.135], [2.816, 6.312, 13.071], [-1.125, 10.039, 14.066], [1.619, 3.807, 14.052], [1.39, 9.801, 13.93], [-1.65, 3.653, 14.013], [-1.431, 6.955, 14.155], [1.492, 1.589, 13.686], [1.387, 7.059, 14.014], [-1.435, 1.474, 13.754], [5.61, 9.592, 16.175], [4.366, 7.017, 15.846], [8.766, 10.19, 16.199], [3.693, 11.476, 15.945], [2.42, 8.875, 16.069], [6.935, 12.071, 15.999], [7.388, 7.57, 15.781], [0.503, 10.841, 16.118], [4.956, 14.061, 15.886], [7.157, 9.855, 18.46], [5.909, 7.271, 18.412], [4.666, 4.646, 18.445], [5.26, 11.827, 18.4], [3.983, 9.215, 18.419], [2.755, 6.59, 18.419], [3.388, 13.779, 18.366], [2.126, 11.182, 18.403], [0.851, 8.559, 18.402], [5.583, 9.544, 20.793], [4.323, 6.934, 20.793], [8.734, 10.196, 20.793], [3.693, 11.502, 20.793], [2.432, 8.892, 20.793], [6.843, 12.154, 20.793], [7.473, 7.587, 20.793], [0.542, 10.849, 20.793], [4.953, 14.111, 20.793], [7.158, 9.87, 23.123], [5.898, 7.26, 23.123], [4.638, 4.65, 23.123], [5.268, 11.828, 23.123], [4.008, 9.218, 23.123], [2.747, 6.608, 23.123], [3.378, 13.785, 23.123], [2.117, 11.175, 23.123], [0.857, 8.565, 23.123]]}, "notes_on_the_results": {"warnings": ["The ceramic's top, from which the height is taken, is at its highest O, and 0.58 Å above the bare face's. Of the atoms in its outer 1 Å, 4 of 8 O have risen by 0.12 to 0.58 Å, 4 of 4 Cu have risen by 0.87 to 1.01 Å, 1 of 4 Al has risen by 0.14 Å and 4 of 8 O have sunk by 0.11 to 0.14 Å. The rest have kept their heights within 0.1 Å.", "By PET-MAD's energies of known phases, these two would react, by 0.29 eV an atom. This is their contact before any new phase has grown."]}, "run_times": ["search of a film's placings with PET-MAD (100 atoms): 83 s on 16 vCPUs (AMD EPYC).", "r²SCAN+rVV10 relaxation of a slab, 5 runs (36 to 100 atoms): 24 to 464 s each on 16 vCPUs (AMD EPYC, Intel Xeon).", "r²SCAN+rVV10 levels of a slab (100 atoms): 52 s on 16 vCPUs (AMD EPYC)."]}